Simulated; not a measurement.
{"formula": "BaNb2Xe5F22", "space_group": "Fmmm", "property": "spin–orbit splittings at the band edges", "method": {"name": "r²SCAN with spin–orbit coupling", "program": "dft", "known_error": "In our tests on 11 semiconductors with no atom heavier than tellurium, r²SCAN's split-off energies were typically 5% under the measured ones (in Carrier and Wei, arXiv:cond-mat/0403409), while its gaps are usually too narrow, and its spin splittings have had only one test against measurement (Sakano et al., arXiv:1205.3005)."}, "notes": ["The bands, and so the gap, were made self-consistent with spin–orbit coupling, with no atom moved.", "The crystal has an inversion, which with time reversal keeps every level twofold, so no band's spins are split.", "Coordinates of k are in the reciprocal axes of the conventional cell.", "The remaining notes are on the crystal's structure and ground state.", "The gap of a halide in r²SCAN is typically 25 to 35% too narrow, by our tests."], "structure": {"cell": {"a": 12.28, "b": 13.81, "c": 13.705}, "sites": [["Ba", "4a", 0, 0, 0], ["Nb", "8d", 0.25, 0, 0.25], ["Xe", "4b", 0, 0, 0.5], ["Xe", "8c", 0, 0.25, 0.25], ["Xe", "8e", 0.25, 0.25, 0], ["F", "8h", 0, 0.3547, 0], ["F", "16m", 0, 0.1786, 0.1216], ["F", "16n", 0.1234, 0, 0.1683], ["F", "16o", 0.185, 0.1161, 0], ["F", "32p", 0.1845, 0.0973, 0.3283]], "relaxed_in": "r²SCAN", "starting_structure": "a calculated one from the Materials Project"}, "values": {"r²SCAN_gap_without_the_coupling_eV": 3.42, "r²SCAN_gap_with_the_coupling_eV": 3.33, "valence_top_at": "Γ", "conduction_bottom_at": "zone-boundary point k = (0, 1, 0)", "valence_spin_splitting_meV": 0, "valence_spin_splitting_coefficient_α_eV_Å": 0, "conduction_spin_splitting_meV": 0, "conduction_spin_splitting_coefficient_α_eV_Å": 0}, "ground_state": {"method": "r²SCAN", "program": "dft", "energy_above_hull_meV_per_atom": 0, "magnetic_order": "none"}, "notes_on_the_results": {"notes": ["Without the coupling, neither edge is a threefold level that lies clear of the other bands, so no split-off energy is given."]}, "run_times": {"this_property": ["r²SCAN+SOC single point with band energies (30 atoms, 16 k-points, with a search for the band edges over many further k-points): 26 s on 16 vCPUs (AMD EPYC)."]}}